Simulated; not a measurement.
{"formula": "K2IF", "space_group": "P4/nmm", "property": "refractive index and optical absorption", "method": {"name": "r²SCAN with spin–orbit coupling, by independent particles, with the shift that would give HSE06's gap without the coupling, and without excitons, local fields or phonons", "program": "dft", "known_error": "In our tests it missed 15 measured gaps of compounds of Tl, Pb or Bi by 0.4 eV on average, mostly too low, and eight refractive indices were 4% too high."}, "notes": ["Each transition is smeared by 0.1 eV, which limits how well an onset is placed.", "The onsets rest on HSE06's gap, which is too narrow in such halides, and leave out excitons, which lower a real edge and so take back part of that error. In our tests on five, that gap lay from 1.5 eV under the measured edge of absorption to 0.3 above it.", "The remaining notes are on the crystal's structure and ground state.", "The gap of a halide in r²SCAN+rVV10 is typically 25 to 35% too narrow, by our tests.", "With spin–orbit coupling a gap in r²SCAN+rVV10 is usually too narrow, so it needn't be nearer the real one than the gap without."], "structure": {"origin_choice": 2, "cell": {"a": 4.954, "c": 9.805}, "sites": [["K", "2a", 0.75, 0.25, 0], ["K", "2c", 0.25, 0.25, 0.3346], ["I", "2c", 0.25, 0.25, 0.6948], ["F", "2c", 0.25, 0.25, 0.0814]], "relaxed_in": "r²SCAN+rVV10", "starting_structure": "a calculated one from the Alexandria database"}, "values": {"refractive_index_at_long_wavelengths": 1.64, "electronic_permittivity": 2.7, "refractive_index_at_589_nm": 1.67, "refractive_index_at_589_nm_by_polarisation": {"across c": 1.68, "along c": 1.66}, "birefringence_at_long_wavelengths": 0.015, "birefringence_at_589_nm": 0.017, "abbe_number": 32, "onset_of_direct_absorption_at_1_per_μm_eV": 5.17, "onset_above_band_gap_eV": 0.04, "onset_of_direct_absorption_at_10_per_μm_eV": 5.95, "direct_absorption_at_589_nm_per_μm": 0, "efficiency_of_an_ideal_solar_cell_0.5_μm_thick_by_direct_absorption_percent": 0.0}, "ground_state": {"method": "r²SCAN+rVV10", "program": "dft", "energy_above_hull_meV_per_atom": 3, "magnetic_order": "none"}, "notes_on_the_results": {"notes": ["Every transition is moved up by 0.41 eV, which without the coupling would make the least direct gap 5.44 eV, as in HSE06. The coupling narrows r²SCAN's least direct gap by 0.30 eV, to 4.73 eV, which the shift makes 5.14 eV. It narrows r²SCAN's band gap by 0.30 eV, and the same change turns the 5.43 eV in HSE06 into 5.13 eV.", "The polarisations' onsets lie close together: their spread, from where one reaches 1 per μm to where all do, is 0.06 eV.", "Up to 12 eV, the mean ε₂, smoothed by 0.1 eV, has peaks of 4.7 at 6.9 eV, 4.4 at 7.9 eV, 3.8 at 8.7 eV and 4.0 at 9.5 eV.", "Without the coupling, by the same functional and shift, absorption would reach 1 per μm at 5.44 eV, which is 0.01 eV above its band gap of 5.43 eV; the index at 589 nm would be 1.67; the Abbe number would be 32.4; a film's efficiency would be 0.0%."]}, "run_times": {"this_property": ["r²SCAN single point, 2 runs (8 atoms): 8 s (75 k-points) and 11 s (192 k-points) on 4 vCPUs (Intel Xeon).", "r²SCAN single point with band energies, 2 runs (8 atoms, 75 k-points): 13 s (bands at 46 k-points) and 14 s (bands at 12 k-points) on 4 vCPUs (Intel Xeon).", "HSE06 single point (8 atoms, 32 k-points): 11 s on 16 vCPUs (Intel Xeon).", "r²SCAN+SOC single point with band energies (8 atoms, 75 k-points, with a search for the band edges over many further k-points): 9 s on 16 vCPUs (Intel Xeon).", "r²SCAN+SOC single point with independent-particle optics (8 atoms, 75 k-points, 9,375-point k-mesh for the optics, 170 bands): 12 min on 16 vCPUs (Intel Xeon).", "r²SCAN single point with independent-particle optics (8 atoms, 75 k-points, 9,375-point k-mesh for the optics, 85 bands): 35 s on 16 vCPUs (AMD EPYC).", "r²SCAN single point with independent-particle optics (8 atoms, 64 k-points, 85 bands, k·p interpolation between the k-points): 46 s on 4 vCPUs (Intel Xeon).", "Together these used 3.6 vCPU-hours."]}}